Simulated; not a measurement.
{"formula": "BaSeS", "space_group": "Cccm", "property": "band gap", "method": {"name": "HSE06, without phonons or spin–orbit coupling, but for the values that name the coupling", "program": "dft", "known_error": "In our tests on 150 semiconductors to which it gave 1 to 4 eV, HSE06 missed the measured gap by 0.3 eV on average, and was up to about 1 eV too narrow in ionic ones."}, "notes": ["HSE06's band edges were sought on its k-mesh, at points where the ground state's bands lie at or near their edges, and where its own levels pointed to a narrower gap. So a place that symmetry doesn't fix is usually taken from those bands, and is only rough.", "Coordinates of k are in the reciprocal axes of the conventional cell."], "values": {"band_gap_eV": 1.56, "gap_type": "indirect", "valence_top_at": "zone-boundary point k = (0.5, 0.5, 0)", "conduction_bottom_at": "zone-boundary point k = (0, 1, 0)", "least_direct_gap_eV": 1.89, "least_direct_gap_at": "near k = (0, 0.89, 0)", "band_gap_with_spin_orbit_eV": 1.56}, "structure": {"cell": {"a": 4.678, "b": 27.133, "c": 8.661}, "sites": [["Ba", "4a", 0, 0, 0.25], ["Ba", "8h", 0, 0.3335, 0.25], ["Se", "4e", 0.25, 0.25, 0], ["Se", "8l", 0.2468, 0.4132, 0], ["S", "4d", 0, 0.5, 0], ["S", "8l", 0.0069, 0.8333, 0]], "relaxed_in": "r²SCAN+rVV10", "starting_structure": "a calculated one from the Alexandria database"}, "ground_state": {"method": "r²SCAN+rVV10", "program": "dft", "energy_above_hull_meV_per_atom": 91, "band_gap_eV": 0.98, "magnetic_order": "none"}, "notes_on_the_results": {"notes": ["Spin–orbit coupling doesn't change the gap in r²SCAN on this structure, and so is taken not to change HSE06's."]}, "run_times": {"this_property": ["HSE06 single point with band energies (18 atoms, 36 k-points, bands at 5 k-points): 33 s on 32 vCPUs (AMD EPYC).", "r²SCAN single point (18 atoms, 20 k-points): 15 s on 4 vCPUs (AMD EPYC).", "r²SCAN single point (18 atoms, 135 k-points): 13 s on 16 vCPUs (AMD EPYC).", "r²SCAN single point with band energies, 2 runs (18 atoms, 20 k-points): 11 s (bands at 41 k-points) and 23 s (bands at 65 k-points) on 16 vCPUs (AMD EPYC).", "r²SCAN single point with band energies (18 atoms, 20 k-points, bands at 10 k-points): 17 s on 4 vCPUs (AMD EPYC).", "r²SCAN+SOC single point with band energies (18 atoms, 20 k-points, with a search for the band edges over many further k-points): 34 s on 16 vCPUs (AMD EPYC).", "Together these used 41 vCPU-minutes.", "Of these, the runs added for a study of the band edges with spin–orbit coupling (methods run: r²SCAN, r²SCAN+SOC) used 24 vCPU-minutes.", "A calculation may also rest on runs that weren't added for it."]}}